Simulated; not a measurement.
{"formula": "AgGaO2", "space_group": "R-3m", "property": "relaxed structure and ground state", "method": {"name": "SCAN", "program": "VASP 6.6.1", "in_general": "The crystal is relaxed with density functional theory in VASP, a plane-wave PAW code, using SCAN, a meta-GGA functional, with spin. DFT starts from a learned potential's guess (PET-MAD or PET-OMat) where that lies near the starting structure, and from the starting structure too where the guess goes far. A few collinear magnetic orders are tried wherever a moment survives, and the relaxation keeps the starting symmetry unless such an order lowers it. All this is at 0 K, for perfectly ordered crystals, without zero-point energy, spin–orbit coupling, a Hubbard U or long-range dispersion forces. VASP gives the energies, forces and stresses, and our own optimiser moves the atoms and the cell, with the stress corrected for the finite cutoff."}, "values": {"volume_Å3_per_atom": 11.94, "density_g_per_cm3": 7.28, "formation_energy_eV_per_atom": -1.398, "band_gap_eV": 1.01, "least_direct_gap_eV": 2.27, "magnetic_order": "none"}, "structure": {"cell": {"a": 2.985, "c": 18.577}, "sites": [["Ag", "3a", 0, 0, 0], ["Ga", "3b", 0, 0, 0.5], ["O", "6c", 0, 0, 0.1127]], "relaxed_in": "SCAN", "starting_structure": "a calculated one from the Open Quantum Materials Database", "before_relaxation": {"space_group": "R-3m", "cell": {"a": 2.991, "c": 18.741}, "sites": [["Ag", "3a", 0, 0, 0], ["Ga", "3b", 0, 0, 0.5], ["O", "6c", 0, 0, 0.1125]]}}, "notes_on_the_results": {"notes": ["Relaxed AgGaO₂: space group R-3m, 4 atoms in the primitive cell, 11.94 Å³ per atom, 7.28 g/cm³", "Neighbours: Ag has 2 O at 2.09 Å (180° apart) and 6 Ag at 2.98 Å. Ga has 6 O at 1.99 Å [GaO₆ octahedron, angles 83 to 97°]. O has 3 Ga at 1.99 Å and 1 Ag at 2.09 Å. The shortest Ga–Ga distance is 2.98 Å and Ag–Ga 3.54 Å.", "Formation energy: −1.398 eV per atom, from fcc Ag (space group Fm-3m), α-Ga (space group Cmce) and O₂ molecules.", "Magnetism: no moments. No lower state came from starting with parallel or opposed spins.", "Band gap (SCAN): 1.01 eV, indirect, from the zone-boundary point k = (0, 0.5, 1) to Γ. The least direct gap is 2.27 eV, at Γ. Here k is in the reciprocal axes of the conventional cell."]}, "run_times": {"this_calculation": ["VASP, SCAN single point, 5 runs: from 2.1 min (4 atoms, 400 k-points) to 25 min (8 atoms, 64 k-points, spin-polarised, light settings) on 4 vCPUs (AMD EPYC), summing to 44 min.", "The learned potential PET-OMat, finite-difference Hessian to precondition DFT's relaxation (4 atoms): 13 s on 4 vCPUs (AMD EPYC).", "VASP, SCAN relaxation (4 atoms, 256 k-points, 3 steps): 3.1 min on 4 vCPUs (AMD EPYC).", "VASP, SCAN single point with band energies (4 atoms, 256 k-points, bands at 171 k-points): 8.8 min on 4 vCPUs (AMD EPYC).", "Together these used 3.8 vCPU-hours."]}}